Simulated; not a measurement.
{"molecule": "n-C5H12", "what": "How pentane ionises, takes up an electron and breaks into ions, in the gas", "formula": "C5H12", "smiles": "CCCCC", "about": "Each species is calculated as one molecule in vacuum, in its lowest form found. Molecules are chosen to fill series, and some have never been made.", "series": ["The ions of alkanes, in the gas", "Ions by the loss of C2H5 from alkanes, in the gas", "Ions by the loss of H from alkanes, in the gas", "Ions by the loss of CH3 from alkanes, in the gas"], "method": {"program": "PySCF 2.15.1, with density fitting. Our own code converges most of its orbitals, by direct minimisation, moves the atoms, and does some of its sums in a faster order.", "structures": "Relaxed in ωB97X-D3(BJ) and def2-TZVP (def2-SVP on C and H past 12 atoms), with core potentials beyond Kr, and with diffuse s and p functions for an anion. Differences of its forces gave the harmonic vibrations. Hirshfeld's charges and spins rest on spherical, spin-restricted Hartree–Fock atoms in their ground configurations, with fractional fillings.", "search": "A neutral's shapes, conformers and spins were searched with the learned potential OrbMol-v2, and then with DFT. Each ion was relaxed in its likely spins, first in def2-SVP, from the neutral's structure, from forms that the potential proposed and, with up to 8 atoms, from stretched and bent ones. It's the lowest form that any start reached, even if its bonds changed. Other isomers weren't searched for, and may lie lower.", "energies": "Differences of single points on those structures, with all electrons and scalar relativity (X2C), in x2c-TZVPPall with diffuse s, p and d functions (on H, x2c-TZVPall with a diffuse s). Each electronic state is the lowest found in ωB97X-D3(BJ), and the other methods start from it. Open shells are unrestricted, and so is a singlet where that was found to lower it. The main method is ωB97M-V, whose VV10 term is added after convergence, and B2GP-PLYP is a double hybrid. Each species has the spin that is lowest in ωB97M-V, unless all three other functionals put another lower. PBE0, and r²SCAN more so, tend to spread a hole or an extra electron too widely, which makes such ions too stable. An anion counts only if it holds its electron, in ωB97M-V and at its own structure, since the energy of one that doesn't depends on the basis.", "CCSD(T)": "On BHandHLYP's determinant of the same state, in x2c-QZVPPall with diffuse s to f functions (on H, x2c-TZVPPall with diffuse s and p). The empty orbitals are cut to the natural ones with fillings over about 10⁻⁴, and MP2 adds the rest. The valence is correlated, with the outer core of groups 1 to 12 and the filled d shell of groups 13 and 14. It isn't extrapolated to a complete basis.", "shared_terms": "Every method's value includes the same spin–orbit shift, from two-component X2C with Boettger's screening, in a split-valence basis, with 30% exact and 70% non-collinear Slater exchange, whose spin part is scaled where a transition metal's spin would otherwise change. In tests that scaling itself lowered a state by up to 0.14 eV (2% of an ionisation energy), and which states had it isn't recorded. The shift can also miss much of a degenerate level's lowering, which matters most in small radicals of heavy metals. Adiabatic values and thresholds are for 0 K, with the same unscaled zero-point energies. Vertical ones have none. An affinity is positive where the anion lies below the neutral.", "neutrals_whose_search_was_refined_in_PBE0-D3(BJ)_in_dft": ["nPr", "C2H5", "nBu", "CH3"]}, "checks_against_measurements": ["On 58 measured vertical ionisation energies of main-group molecules (all closed-shell, and mostly halides, hydrides and organics), ωB97M-V is off by a mean of 0.14 eV (1.3%), which passes the limit of 3% that was set beforehand, as do its trends. Its mean signed error is -0.7%, and its largest is 0.64 eV. Its differences between related molecules are 8% off, and 123 of the 123 that are clearly not zero have the right sign. The other methods' mean errors are PBE0-D3(BJ) 2.6% on 58, r²SCAN-D4 3.9% on 58, B2GP-PLYP-D3(BJ) 1.5% on 58, CCSD(T) 0.8% on 57.", "On 34 measured adiabatic ionisation energies of main-group molecules (mostly small hydrides, halides and alkyls, and none of Ga, In, Sn or Zn), ωB97M-V is off by a mean of 0.16 eV (1.6%), which passes the limit of 3% that was set beforehand, as do its trends. Its mean signed error is -1.5%, and its largest is 0.49 eV. Its differences between related molecules are 6% off, and 62 of the 63 that are clearly not zero have the right sign. The other methods' mean errors are PBE0-D3(BJ) 2.0% on 52, r²SCAN-D4 2.6% on 52, B2GP-PLYP-D3(BJ) 1.4% on 52, CCSD(T) 0.7% on 52. Cases that ωB97M-V was probably fitted to don't count for it.", "On 16 measured thresholds of dissociative ionisation (of halomethanes, three hydrides and three carbonyls), ωB97M-V is off by a mean of 0.25 eV (2.1%), which passes the limit of 3% that was set beforehand, as do its trends. Its mean signed error is -2.1%, and its largest is 0.86 eV. Its differences between related molecules are 8% off, and 20 of the 21 that are clearly not zero have the right sign. The other methods' mean errors are PBE0-D3(BJ) 0.8% on 16, r²SCAN-D4 2.1% on 16, B2GP-PLYP-D3(BJ) 4.0% on 16, CCSD(T) 1.0% on 14.", "Vertical affinities and the other thresholds have no check of their own."], "check_of_the_search": "120 of these molecules, of up to 25 atoms, were drawn at random and calculated again from other starts, with twice the search. Of 63 main-group ones, 59 kept their ionisation energies and adiabatic affinity within 0.05 eV (about 0.5% of an ionisation energy), and in 1 a value changed by over 0.2 eV or only one search found the ion. Of 57 with a transition metal, 54 kept their ionisation energies and adiabatic affinity within 0.05 eV (about 0.5% of an ionisation energy), and in none a value changed by over 0.2 eV or only one search found the ion.", "check_in_a_second_code": "Psi4 1.11 repeated ωB97M-V's single points for 56 small molecules drawn at random, from its own first guess and with no search for the electronic state. Of 99 adiabatic ionisation energies and affinities, 88 agree within 0.02 eV (about 0.2% of an ionisation energy, or 1% of an affinity), and 9 differ by over 0.1 eV. In 8 of those Psi4's total energies are the higher, as they would be if it stopped in a higher state. The median difference is 0.3 meV. ", "ionisation": {"vertical_ionisation_energy": {"eV": {"ωB97M-V": 11.09, "PBE0-D3(BJ)": 10.78, "r²SCAN-D4": 10.5, "B2GP-PLYP-D3(BJ)": 11.02, "CCSD(T)": 11.25}, "agreement": "They agree on its sign, and span 0.75 eV (7% of ωB97M-V's).", "of_which_eV": {"spin–orbit": 0.0}}, "adiabatic_ionisation_energy": {"eV": {"ωB97M-V": 10.01, "PBE0-D3(BJ)": 9.84, "r²SCAN-D4": 9.65, "B2GP-PLYP-D3(BJ)": 10.03, "CCSD(T)": 10.19}, "agreement": "They agree on its sign, and span 0.54 eV (5% of ωB97M-V's).", "of_which_eV": {"zero-point": -0.16, "spin–orbit": 0.0}}, "the_ion's_relaxation_from_the_neutral's_structure_in_ωB97M-V_eV": -0.92, "the_orbital_that_is_emptied_in_ωB97M-V": {"percent_on": {"C 2p": 84, "H 1s": 14}, "rms_radius_Å": 2.1, "without_that_electron_it_is_a": "doublet"}}, "attachment": {"notes": ["At the neutral's structure, n-C5H12⁻ isn't bound in these calculations, so no vertical affinity is given.", "No form of n-C5H12⁻ was found that holds its electron and lies less than 1 eV above n-C5H12, in ωB97X-D3(BJ) and without zero-point energy."]}, "breaking": {"a_threshold_is": "The least energy that an electron has to bring, for two parts at rest in their lowest forms. An ion can appear later than that, since no barrier or rate of breaking is calculated, and attachment happens only at the molecule's resonances, which aren't calculated either. A negative threshold means that the step gives out energy. To break a bond into neutrals or an ion pair, an electron usually has to excite the molecule first, which can take several eV more than the energy given. Only the breaks that are listed were calculated, and another, such as one within a ligand or the loss of H2 or HX, may need less.", "breaks": [{"parts": [{"species": "nPr", "name": "propyl radical", "spins": {"nPr": "doublet", "nPr⁺": "singlet", "nPr⁻": "singlet"}, "in_ωB97M-V_eV": {"adiabatic ionisation energy, to nPr⁺ (rearranged)": 7.09, "adiabatic electron affinity": -0.07}, "notes": ["nPr⁺ has 1 stretched or broken C–H bond (1.97 Å) and 1 new C–H contact at a bonding distance (1.12 Å).", "In the search's def2-SVP, the lowest form with the neutral's bonds is a singlet 0.4 eV higher, which may not be a minimum."]}, {"species": "C2H5", "name": "ethyl radical", "spins": {"C2H5": "doublet", "C2H5⁺": "singlet", "C2H5⁻": "singlet"}, "in_ωB97M-V_eV": {"adiabatic ionisation energy": 7.99, "adiabatic electron affinity": -0.24}}], "thresholds": [{"bond dissociation energy at 0 K": "n-C5H12 → nPr + C2H5", "eV": {"ωB97M-V": 3.71, "PBE0-D3(BJ)": 3.57, "r²SCAN-D4": 3.3, "B2GP-PLYP-D3(BJ)": 3.6, "CCSD(T)": 3.73}, "agreement": "They agree on its sign, and span 0.43 eV (12% of ωB97M-V's).", "of_which_eV": {"zero-point": -0.36, "spin–orbit": 0.0}}, {"dissociative ionisation": "e⁻ + n-C5H12 → nPr⁺ (rearranged) + C2H5 + 2 e⁻", "eV": {"ωB97M-V": 10.79, "PBE0-D3(BJ)": 10.77, "r²SCAN-D4": 10.55, "B2GP-PLYP-D3(BJ)": 10.79, "CCSD(T)": 11.01}, "agreement": "They agree on its sign, and span 0.46 eV (4% of ωB97M-V's).", "of_which_eV": {"zero-point": -0.36, "spin–orbit": 0.0}, "dissociation_energy_of_n-C5H12⁺_into_these_in_ωB97M-V_eV": 0.79}, {"dissociative ionisation": "e⁻ + n-C5H12 → nPr + C2H5⁺ + 2 e⁻", "eV": {"ωB97M-V": 11.7, "PBE0-D3(BJ)": 11.73, "r²SCAN-D4": 11.59, "B2GP-PLYP-D3(BJ)": 11.69, "CCSD(T)": 11.82}, "agreement": "They agree on its sign, and span 0.23 eV (2% of ωB97M-V's).", "of_which_eV": {"zero-point": -0.32, "spin–orbit": 0.0}, "dissociation_energy_of_n-C5H12⁺_into_these_in_ωB97M-V_eV": 1.69}, {"dissociative attachment": "e⁻ + n-C5H12 → nPr⁻ + C2H5", "eV": {"ωB97M-V": 3.78, "PBE0-D3(BJ)": 3.75, "r²SCAN-D4": 3.51, "B2GP-PLYP-D3(BJ)": 3.74, "CCSD(T)": 3.75}, "agreement": "They agree on its sign, and span 0.27 eV (7% of ωB97M-V's).", "of_which_eV": {"zero-point": -0.41, "spin–orbit": 0.0}}, {"dissociative attachment": "e⁻ + n-C5H12 → nPr + C2H5⁻", "eV": {"ωB97M-V": 3.95, "PBE0-D3(BJ)": 3.96, "r²SCAN-D4": 3.74, "B2GP-PLYP-D3(BJ)": 3.94, "CCSD(T)": 3.95}, "agreement": "They agree on its sign, and span 0.22 eV (6% of ωB97M-V's).", "of_which_eV": {"zero-point": -0.4, "spin–orbit": 0.0}}, {"ion pair": "e⁻ + n-C5H12 → nPr⁺ (rearranged) + C2H5⁻ + e⁻", "eV": {"ωB97M-V": 11.04, "PBE0-D3(BJ)": 11.16, "r²SCAN-D4": 10.99, "B2GP-PLYP-D3(BJ)": 11.13, "CCSD(T)": 11.23}, "agreement": "They agree on its sign, and span 0.24 eV (2% of ωB97M-V's).", "of_which_eV": {"zero-point": -0.39, "spin–orbit": 0.0}}]}, {"parts": [{"species": "CH3CHCH2CH2CH3", "spins": {"CH3CHCH2CH2CH3": "doublet", "CH3CHCH2CH2CH3⁺": "singlet", "CH3CHCH2CH2CH3⁻": "singlet"}, "in_ωB97M-V_eV": {"adiabatic ionisation energy": 6.96, "adiabatic electron affinity": -0.15}}, {"species": "H", "name": "hydrogen atom", "spins": {"H": "doublet", "H⁺": "singlet", "H⁻": "singlet"}, "in_ωB97M-V_eV": {"adiabatic ionisation energy": 13.45, "adiabatic electron affinity": 0.76}}], "thresholds": [{"bond dissociation energy at 0 K": "n-C5H12 → CH3CHCH2CH2CH3 + H", "eV": {"ωB97M-V": 4.16, "PBE0-D3(BJ)": 3.99, "r²SCAN-D4": 3.91, "B2GP-PLYP-D3(BJ)": 4.08, "CCSD(T)": 4.19}, "agreement": "They agree on its sign, and span 0.28 eV (7% of ωB97M-V's).", "of_which_eV": {"zero-point": -0.41, "spin–orbit": 0.0}}, {"dissociative ionisation": "e⁻ + n-C5H12 → CH3CHCH2CH2CH3⁺ + H + 2 e⁻", "eV": {"ωB97M-V": 11.12, "PBE0-D3(BJ)": 11.04, "r²SCAN-D4": 11.03, "B2GP-PLYP-D3(BJ)": 11.12, "CCSD(T)": 11.27}, "agreement": "They agree on its sign, and span 0.24 eV (2% of ωB97M-V's).", "of_which_eV": {"zero-point": -0.35, "spin–orbit": 0.0}, "dissociation_energy_of_n-C5H12⁺_into_these_in_ωB97M-V_eV": 1.11}, {"dissociative ionisation": "e⁻ + n-C5H12 → CH3CHCH2CH2CH3 + H⁺ + 2 e⁻", "eV": {"ωB97M-V": 17.61, "PBE0-D3(BJ)": 17.63, "r²SCAN-D4": 17.52, "B2GP-PLYP-D3(BJ)": 17.66, "CCSD(T)": 17.79}, "agreement": "They agree on its sign, and span 0.27 eV (2% of ωB97M-V's).", "of_which_eV": {"zero-point": -0.41, "spin–orbit": 0.0}, "dissociation_energy_of_n-C5H12⁺_into_these_in_ωB97M-V_eV": 7.6}, {"dissociative attachment": "e⁻ + n-C5H12 → CH3CHCH2CH2CH3⁻ + H", "eV": {"ωB97M-V": 4.3, "PBE0-D3(BJ)": 4.27, "r²SCAN-D4": 4.2, "B2GP-PLYP-D3(BJ)": 4.3, "CCSD(T)": 4.27}, "agreement": "They agree on its sign, and span 0.10 eV (2% of ωB97M-V's).", "of_which_eV": {"zero-point": -0.48, "spin–orbit": 0.0}}, {"dissociative attachment": "e⁻ + n-C5H12 → CH3CHCH2CH2CH3 + H⁻", "eV": {"ωB97M-V": 3.39, "PBE0-D3(BJ)": 3.41, "r²SCAN-D4": 3.24, "B2GP-PLYP-D3(BJ)": 3.58, "CCSD(T)": 3.47}, "agreement": "They agree on its sign, and span 0.34 eV (10% of ωB97M-V's).", "of_which_eV": {"zero-point": -0.41, "spin–orbit": 0.0}}, {"ion pair": "e⁻ + n-C5H12 → CH3CHCH2CH2CH3⁺ + H⁻ + e⁻", "eV": {"ωB97M-V": 10.36, "PBE0-D3(BJ)": 10.45, "r²SCAN-D4": 10.35, "B2GP-PLYP-D3(BJ)": 10.61, "CCSD(T)": 10.55}, "agreement": "They agree on its sign, and span 0.26 eV (3% of ωB97M-V's).", "of_which_eV": {"zero-point": -0.35, "spin–orbit": 0.0}}]}, {"parts": [{"species": "nBu", "name": "butyl radical", "spins": {"nBu": "doublet", "nBu⁺": "singlet", "nBu⁻": "singlet"}, "in_ωB97M-V_eV": {"adiabatic ionisation energy, to nBu⁺ (rearranged)": 6.95, "adiabatic electron affinity": -0.03}, "notes": ["nBu⁺ has 1 stretched or broken C–H bond (2.02 Å) and 1 new C–H contact at a bonding distance (1.11 Å)."]}, {"species": "CH3", "name": "methyl radical", "spins": {"CH3": "doublet", "CH3⁺": "singlet", "CH3⁻": "singlet"}, "in_ωB97M-V_eV": {"adiabatic ionisation energy": 9.74, "adiabatic electron affinity": 0.05}}], "thresholds": [{"bond dissociation energy at 0 K": "n-C5H12 → nBu + CH3", "eV": {"ωB97M-V": 3.78, "PBE0-D3(BJ)": 3.67, "r²SCAN-D4": 3.39, "B2GP-PLYP-D3(BJ)": 3.67, "CCSD(T)": 3.76}, "agreement": "They agree on its sign, and span 0.39 eV (10% of ωB97M-V's).", "of_which_eV": {"zero-point": -0.39, "spin–orbit": 0.0}}, {"dissociative ionisation": "e⁻ + n-C5H12 → nBu⁺ (rearranged) + CH3 + 2 e⁻", "eV": {"ωB97M-V": 10.73, "PBE0-D3(BJ)": 10.71, "r²SCAN-D4": 10.49, "B2GP-PLYP-D3(BJ)": 10.71, "CCSD(T)": 10.89}, "agreement": "They agree on its sign, and span 0.40 eV (4% of ωB97M-V's).", "of_which_eV": {"zero-point": -0.39, "spin–orbit": 0.0}, "dissociation_energy_of_n-C5H12⁺_into_these_in_ωB97M-V_eV": 0.72}, {"dissociative ionisation": "e⁻ + n-C5H12 → nBu + CH3⁺ + 2 e⁻", "eV": {"ωB97M-V": 13.52, "PBE0-D3(BJ)": 13.66, "r²SCAN-D4": 13.54, "B2GP-PLYP-D3(BJ)": 13.44, "CCSD(T)": 13.57}, "agreement": "They agree on its sign, and span 0.22 eV (2% of ωB97M-V's).", "of_which_eV": {"zero-point": -0.35, "spin–orbit": 0.0}, "dissociation_energy_of_n-C5H12⁺_into_these_in_ωB97M-V_eV": 3.51}, {"dissociative attachment": "e⁻ + n-C5H12 → nBu⁻ + CH3", "eV": {"ωB97M-V": 3.81, "PBE0-D3(BJ)": 3.83, "r²SCAN-D4": 3.57, "B2GP-PLYP-D3(BJ)": 3.78, "CCSD(T)": 3.75}, "agreement": "They agree on its sign, and span 0.26 eV (7% of ωB97M-V's).", "of_which_eV": {"zero-point": -0.42, "spin–orbit": 0.0}}, {"dissociative attachment": "e⁻ + n-C5H12 → nBu + CH3⁻", "eV": {"ωB97M-V": 3.73, "PBE0-D3(BJ)": 3.74, "r²SCAN-D4": 3.52, "B2GP-PLYP-D3(BJ)": 3.72, "CCSD(T)": 3.71}, "agreement": "They agree on its sign, and span 0.22 eV (6% of ωB97M-V's).", "of_which_eV": {"zero-point": -0.42, "spin–orbit": 0.0}}, {"ion pair": "e⁻ + n-C5H12 → nBu⁺ (rearranged) + CH3⁻ + e⁻", "eV": {"ωB97M-V": 10.68, "PBE0-D3(BJ)": 10.78, "r²SCAN-D4": 10.62, "B2GP-PLYP-D3(BJ)": 10.76, "CCSD(T)": 10.84}, "agreement": "They agree on its sign, and span 0.22 eV (2% of ωB97M-V's).", "of_which_eV": {"zero-point": -0.42, "spin–orbit": 0.0}}]}, {"parts": [{"species": "CH3CH2CHCH2CH3", "spins": {"CH3CH2CHCH2CH3": "doublet", "CH3CH2CHCH2CH3⁺": "singlet", "CH3CH2CHCH2CH3⁻": "singlet"}, "in_ωB97M-V_eV": {"adiabatic ionisation energy": 7.0, "adiabatic electron affinity": -0.07}}, {"species": "H", "name": "hydrogen atom", "spins": {"H": "doublet", "H⁺": "singlet", "H⁻": "singlet"}, "in_ωB97M-V_eV": {"adiabatic ionisation energy": 13.45, "adiabatic electron affinity": 0.76}}], "thresholds": [{"bond dissociation energy at 0 K": "n-C5H12 → CH3CH2CHCH2CH3 + H", "eV": {"ωB97M-V": 4.16, "PBE0-D3(BJ)": 3.99, "r²SCAN-D4": 3.92, "B2GP-PLYP-D3(BJ)": 4.08, "CCSD(T)": 4.19}, "agreement": "They agree on its sign, and span 0.27 eV (6% of ωB97M-V's).", "of_which_eV": {"zero-point": -0.42, "spin–orbit": 0.0}}, {"dissociative ionisation": "e⁻ + n-C5H12 → CH3CH2CHCH2CH3⁺ + H + 2 e⁻", "eV": {"ωB97M-V": 11.16, "PBE0-D3(BJ)": 11.09, "r²SCAN-D4": 11.06, "B2GP-PLYP-D3(BJ)": 11.14, "CCSD(T)": 11.33}, "agreement": "They agree on its sign, and span 0.27 eV (2% of ωB97M-V's).", "of_which_eV": {"zero-point": -0.38, "spin–orbit": 0.0}, "dissociation_energy_of_n-C5H12⁺_into_these_in_ωB97M-V_eV": 1.15}, {"dissociative ionisation": "e⁻ + n-C5H12 → CH3CH2CHCH2CH3 + H⁺ + 2 e⁻", "eV": {"ωB97M-V": 17.61, "PBE0-D3(BJ)": 17.62, "r²SCAN-D4": 17.52, "B2GP-PLYP-D3(BJ)": 17.66, "CCSD(T)": 17.79}, "agreement": "They agree on its sign, and span 0.27 eV (2% of ωB97M-V's).", "of_which_eV": {"zero-point": -0.42, "spin–orbit": 0.0}, "dissociation_energy_of_n-C5H12⁺_into_these_in_ωB97M-V_eV": 7.6}, {"dissociative attachment": "e⁻ + n-C5H12 → CH3CH2CHCH2CH3⁻ + H", "eV": {"ωB97M-V": 4.23, "PBE0-D3(BJ)": 4.18, "r²SCAN-D4": 4.11, "B2GP-PLYP-D3(BJ)": 4.2, "CCSD(T)": 4.19}, "agreement": "They agree on its sign, and span 0.12 eV (3% of ωB97M-V's).", "of_which_eV": {"zero-point": -0.48, "spin–orbit": 0.0}}, {"dissociative attachment": "e⁻ + n-C5H12 → CH3CH2CHCH2CH3 + H⁻", "eV": {"ωB97M-V": 3.39, "PBE0-D3(BJ)": 3.4, "r²SCAN-D4": 3.24, "B2GP-PLYP-D3(BJ)": 3.57, "CCSD(T)": 3.46}, "agreement": "They agree on its sign, and span 0.33 eV (10% of ωB97M-V's).", "of_which_eV": {"zero-point": -0.42, "spin–orbit": 0.0}}, {"ion pair": "e⁻ + n-C5H12 → CH3CH2CHCH2CH3⁺ + H⁻ + e⁻", "eV": {"ωB97M-V": 10.4, "PBE0-D3(BJ)": 10.51, "r²SCAN-D4": 10.39, "B2GP-PLYP-D3(BJ)": 10.63, "CCSD(T)": 10.61}, "agreement": "They agree on its sign, and span 0.24 eV (2% of ωB97M-V's).", "of_which_eV": {"zero-point": -0.38, "spin–orbit": 0.0}}]}, {"parts": [{"species": "CH3CH2CH2CH2CH2", "spins": {"CH3CH2CH2CH2CH2": "doublet", "CH3CH2CH2CH2CH2⁺": "singlet", "CH3CH2CH2CH2CH2⁻": "singlet"}, "in_ωB97M-V_eV": {"adiabatic ionisation energy, to CH3CH2CH2CH2CH2⁺ (rearranged)": 6.82, "adiabatic electron affinity": -0.02}, "notes": ["CH3CH2CH2CH2CH2⁺ has 1 stretched or broken C–H bond (2.05 Å) and 1 new C–H contact at a bonding distance (1.11 Å)."]}, {"species": "H", "name": "hydrogen atom", "spins": {"H": "doublet", "H⁺": "singlet", "H⁻": "singlet"}, "in_ωB97M-V_eV": {"adiabatic ionisation energy": 13.45, "adiabatic electron affinity": 0.76}}], "thresholds": [{"bond dissociation energy at 0 K": "n-C5H12 → CH3CH2CH2CH2CH2 + H", "eV": {"ωB97M-V": 4.3, "PBE0-D3(BJ)": 4.15, "r²SCAN-D4": 4.07, "B2GP-PLYP-D3(BJ)": 4.22, "CCSD(T)": 4.3}, "agreement": "They agree on its sign, and span 0.23 eV (5% of ωB97M-V's).", "of_which_eV": {"zero-point": -0.41, "spin–orbit": 0.0}}, {"dissociative ionisation": "e⁻ + n-C5H12 → CH3CH2CH2CH2CH2⁺ (rearranged) + H + 2 e⁻", "eV": {"ωB97M-V": 11.12, "PBE0-D3(BJ)": 11.04, "r²SCAN-D4": 11.03, "B2GP-PLYP-D3(BJ)": 11.12, "CCSD(T)": 11.27}, "agreement": "They agree on its sign, and span 0.24 eV (2% of ωB97M-V's).", "of_which_eV": {"zero-point": -0.35, "spin–orbit": 0.0}, "dissociation_energy_of_n-C5H12⁺_into_these_in_ωB97M-V_eV": 1.11}, {"dissociative ionisation": "e⁻ + n-C5H12 → CH3CH2CH2CH2CH2 + H⁺ + 2 e⁻", "eV": {"ωB97M-V": 17.75, "PBE0-D3(BJ)": 17.79, "r²SCAN-D4": 17.68, "B2GP-PLYP-D3(BJ)": 17.79, "CCSD(T)": 17.9}, "agreement": "They agree on its sign, and span 0.22 eV (1% of ωB97M-V's).", "of_which_eV": {"zero-point": -0.41, "spin–orbit": 0.0}, "dissociation_energy_of_n-C5H12⁺_into_these_in_ωB97M-V_eV": 7.74}, {"dissociative attachment": "e⁻ + n-C5H12 → CH3CH2CH2CH2CH2⁻ + H", "eV": {"ωB97M-V": 4.31, "PBE0-D3(BJ)": 4.32, "r²SCAN-D4": 4.27, "B2GP-PLYP-D3(BJ)": 4.33, "CCSD(T)": 4.28}, "agreement": "They agree on its sign, and span 0.06 eV (1% of ωB97M-V's).", "of_which_eV": {"zero-point": -0.45, "spin–orbit": 0.0}}, {"dissociative attachment": "e⁻ + n-C5H12 → CH3CH2CH2CH2CH2 + H⁻", "eV": {"ωB97M-V": 3.53, "PBE0-D3(BJ)": 3.57, "r²SCAN-D4": 3.39, "B2GP-PLYP-D3(BJ)": 3.71, "CCSD(T)": 3.58}, "agreement": "They agree on its sign, and span 0.32 eV (9% of ωB97M-V's).", "of_which_eV": {"zero-point": -0.41, "spin–orbit": 0.0}}, {"ion pair": "e⁻ + n-C5H12 → CH3CH2CH2CH2CH2⁺ (rearranged) + H⁻ + e⁻", "eV": {"ωB97M-V": 10.36, "PBE0-D3(BJ)": 10.45, "r²SCAN-D4": 10.35, "B2GP-PLYP-D3(BJ)": 10.61, "CCSD(T)": 10.55}, "agreement": "They agree on its sign, and span 0.26 eV (3% of ωB97M-V's).", "of_which_eV": {"zero-point": -0.35, "spin–orbit": 0.0}}]}], "notes": ["In ωB97M-V the lowest dissociative ionisation here is e⁻ + n-C5H12 → nBu⁺ (rearranged) + CH3 + 2 e⁻, at 10.73 eV. It's the lowest in the other methods too.", "Of the thresholds given, the lowest whose ion keeps its own bonds is e⁻ + n-C5H12 → CH3CHCH2CH2CH3⁺ + H + 2 e⁻, at 11.12 eV.", "In ωB97M-V the lowest dissociative attachment here is e⁻ + n-C5H12 → CH3CH2CHCH2CH3 + H⁻, at 3.39 eV. It's the lowest in the other methods too."]}, "structures": [{"species": "n-C5H12", "spin": "singlet", "starts_relaxed": {"by the learned potential": 32, "by DFT": 3}, "in_ωB97X-D3(BJ)": {"parts": [{"part": "CH3", "count": 1, "distances_Å": {"C–H": [1.102, 1.103, 1.103]}, "Hirshfeld_charge_e": 0.0}, {"part": "CH2", "count": 3, "distances_Å": {"C–C": 1.528, "C–H": [1.105, 1.105]}, "Hirshfeld_charge_e": 0.0}, {"part": "CH3", "count": 1, "distances_Å": {"C–C": 1.528, "C–H": [1.102, 1.103, 1.103]}, "Hirshfeld_charge_e": 0.0}], "zero_point_energy_eV": 4.398, "atoms_Å": "C 0.000 0.000 0.000; C -1.278 0.174 -0.818; C -2.536 0.277 0.045; C -3.822 0.452 -0.764; C -5.072 0.553 0.108; H 0.889 -0.071 -0.646; H 0.151 0.850 0.686; H -0.043 -0.916 0.613; H -1.389 -0.672 -1.520; H -1.196 1.079 -1.447; H -2.622 -0.628 0.675; H -2.429 1.124 0.748; H -3.926 -0.396 -1.466; H -3.734 1.356 -1.393; H -5.983 0.678 -0.500; H -5.008 1.412 0.796; H -5.202 -0.353 0.723"}}, {"species": "n-C5H12⁺", "spin": "doublet", "⟨S²⟩_in_ωB97M-V": 0.75, "starts_relaxed": {"by the learned potential": 42, "by DFT": 3}, "in_ωB97X-D3(BJ)": {"parts": [{"part": "CH3", "count": 1, "distances_Å": {"C–H": [1.099, 1.101, 1.103]}, "Hirshfeld_charge_e": 0.11, "Hirshfeld_spin": 0.02}, {"part": "CH2", "count": 1, "distances_Å": {"C–C": 1.519, "C–H": [1.102, 1.129]}, "Hirshfeld_charge_e": 0.17, "Hirshfeld_spin": 0.18}, {"part": "CH2", "count": 1, "distances_Å": {"C–C": 1.48, "C–H": [1.099, 1.1]}, "Hirshfeld_charge_e": 0.25, "Hirshfeld_spin": 0.32}, {"part": "CH2", "count": 1, "distances_Å": {"C–C": 1.828, "C–H": [1.098, 1.1]}, "Hirshfeld_charge_e": 0.26, "Hirshfeld_spin": 0.34}, {"part": "CH3", "count": 1, "distances_Å": {"C–C": 1.48, "C–H": [1.099, 1.1, 1.116]}, "Hirshfeld_charge_e": 0.21, "Hirshfeld_spin": 0.14}], "zero_point_energy_eV": 4.236, "atoms_Å": "C 0.000 0.000 0.000; C 0.630 0.126 -1.377; C 1.948 0.787 -1.490; C 3.158 -0.316 -0.676; C 4.492 0.304 -0.842; H 0.477 -0.811 0.576; H 0.079 0.936 0.574; H -1.064 -0.260 -0.087; H 0.048 0.875 -1.989; H 0.572 -0.801 -1.971; H 2.096 1.704 -0.901; H 2.395 0.832 -2.493; H 2.978 -1.255 -1.217; H 2.716 -0.296 0.331; H 5.173 -0.389 -0.291; H 4.589 1.290 -0.365; H 4.848 0.325 -1.882"}}], "run_times": ["search over shapes, conformers and spins, with the learned potential OrbMol-v2, 4 runs (16 to 17 atoms): 31 to 53 s each on 4 vCPUs (AMD EPYC).", "ωB97X-D3(BJ) relaxations of a neutral species, with its vibrations, and its single points in four functionals and with spin–orbit coupling, and its ions at that structure, its Hartree–Fock orbitals and its dipole in small fields, in PySCF, 9 runs (1 to 17 atoms): 6 to 767 s each on 4 vCPUs (AMD EPYC).", "CCSD(T) in a quadruple-zeta basis, in PySCF, 21 runs (13 to 17 atoms): 53 to 1,090 s each on 8 vCPUs (AMD EPYC, Intel Xeon).", "search over the ions' shapes, conformers and spins, with the learned potential OrbMol-v2, 8 runs (4 to 17 atoms): 24 to 254 s each on 4 vCPUs (AMD EPYC).", "ωB97X-D3(BJ) relaxations of a cation, with its vibrations, and its single points in four functionals and with spin–orbit coupling, in PySCF, 9 runs (1 to 17 atoms): 4 to 622 s each on 4 vCPUs (AMD EPYC).", "ωB97X-D3(BJ) relaxations of an anion, in PySCF (17 atoms): 87 s on 4 vCPUs (AMD EPYC).", "CCSD(T) in a quadruple-zeta basis, in PySCF, 12 runs (1 to 10 atoms): 4 to 177 s each on 4 vCPUs (AMD EPYC, Intel Xeon).", "ωB97X-D3(BJ) relaxations of an anion, with its vibrations, and its single points in four functionals and with spin–orbit coupling, in PySCF, 8 runs (1 to 16 atoms): 4 to 699 s each on 4 vCPUs (AMD EPYC, Intel Xeon)."]}